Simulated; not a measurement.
{"formula": "Na2Cu3(SeO3)4·4H2O", "space_group": "P2_1/c", "property": "a calculation that gave no result", "of": {"calculation": "magnetocrystalline anisotropy", "settings": {"functional": "r2SCAN", "self-consistent": false}}, "method": {"name": "magnetocrystalline anisotropy, for the crystal as relaxed in r²SCAN+U (U = 3 eV on Cu)", "program": "dft"}, "notes": ["The remaining notes are on the crystal's structure and ground state.", "In our tests on ten oxides and oxychlorides of divalent Cu, the gap in r²SCAN with a U missed measured ones by 0.4 eV on average, and was from 1.0 too narrow to 0.4 too wide.", "r²SCAN+U can choose the wrong magnetic order, or give one to a crystal that really has none."], "structure": {"cell": {"a": 5.221, "b": 8.935, "c": 15.778, "beta": 92.32}, "sites": [["Na", "4e", 0.2587, 0.1409, 0.5405], ["Cu", "2a", 0, 0, 0], ["Cu", "4e", 0.2989, 0.0675, 0.3292], ["H", "4e", 0.2062, 0.073, 0.1374], ["H", "4e", 0.2747, 0.7186, 0.9078], ["H", "4e", 0.3838, 0.7549, 0.8192], ["H", "4e", 0.446, 0.0252, 0.0865], ["Se", "4e", 0.2021, 0.7154, 0.0969], ["Se", "4e", 0.2082, 0.0417, 0.7741], ["O", "4e", 0.0088, 0.0677, 0.4052], ["O", "4e", 0.0734, 0.0587, 0.2275], ["O", "4e", 0.1261, 0.7076, 0.4993], ["O", "4e", 0.2668, 0.0581, 0.8791], ["O", "4e", 0.2775, 0.0756, 0.0794], ["O", "4e", 0.3715, 0.6752, 0.8618], ["O", "4e", 0.4163, 0.599, 0.2472], ["O", "4e", 0.4704, 0.6192, 0.0725]], "relaxed_in": "r²SCAN+U (U = 3 eV on Cu)", "starting_structure": "a measured one from the Crystallography Open Database"}, "ground_state": {"method": "r²SCAN+U", "program": "dft", "energy_above_hull_meV_per_atom": 0, "magnetic_order": "antiferromagnetic"}, "notes_on_the_results": {"notes": ["The anisotropy is not settled, since second variation couldn't be solved, and self-consistent runs alone aren't made for an order of so low a symmetry. The finest k-mesh has 8 points, with a smearing of 0.05 eV."]}, "run_times": {"this_calculation": ["r²SCAN single point with force-theorem magnetic anisotropy, stopped by an error (132 atoms, 8 k-points, spin-polarised): 12 min on 16 vCPUs (AMD EPYC).", "r²SCAN single point (132 atoms, 8 k-points, spin-polarised): 3.9 min on 16 vCPUs (AMD EPYC).", "pymatgen, Ewald sums of magnetic dipoles: 1 s on 4 vCPUs (AMD EPYC).", "Together these used 4.1 vCPU-hours."]}}